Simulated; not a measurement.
{"formula": "TiTa2O6", "space_group": "P4_2/mnm", "property": "surface energy and work function", "of": {"face": "(1 1 0)", "termination": "2 O, with O at 0.10 Å beneath it as cut"}, "method": {"name": "r²SCAN on a slab", "program": "dft"}, "notes": ["The cut breaks 6.5 Ta–O (2.00 to 2.01 Å) and 3.3 Ti–O (2.10 Å) bonds per nm², for the two new faces together.", "The slab is bare and stoichiometric. A learned potential (PET-OMat) chose its cut and starting positions, from which r²SCAN relaxed it.", "The values leave out spin–orbit coupling.", "The remaining notes are on the crystal's structure and ground state.", "Without a U, r²SCAN can turn an insulating oxide or halide with moments into a metal.", "r²SCAN can give a metal moments that are too large, or that the real one lacks, and can choose the wrong order."], "caution": "Some of these results are doubtful; see the notes after them.", "structure": {"cell": {"a": 4.796, "c": 9.064}, "sites": [["Ti", "2a", 0, 0, 0], ["Ta", "4e", 0, 0, 0.3288], ["O", "4f", 0.3093, 0.3093, 0], ["O", "8j", 0.295, 0.295, 0.3276]], "relaxed_in": "r²SCAN", "starting_structure": "a calculated one from the Alexandria database", "slab": {"atoms": 144, "thickness_A": 13.6, "surface_cell": {"a": 11.31, "b": 11.33, "gamma": 106.4}}}, "values": {"surface_energy_J_per_m2": null, "work_function_eV": null}, "ground_state": {"method": "r²SCAN", "program": "dft", "energy_above_hull_meV_per_atom": 24, "magnetic_order": "antiferromagnetic"}, "notes_on_the_results": {"notes": ["The slab, or the cell that it's set against, may not have kept the crystal's state of spins and orbitals. So its figures are unreliable, and none is given as a value.", "In r²SCAN+U (U = 1.4 eV on Ti) the crystal has a gap of 0.43 eV. Here it's relaxed and cut without the U, which our slabs keep only for closed shells, or for magnets with a clear gap. The slab's d or f electrons may still have settled in other orbitals than the crystal's, which isn't checked directly."], "on_the_method": {"known_error": "None applies, since it gives no value."}}, "run_times": {"this_property": ["The learned potential PET-OMat, first guess at the structure, which DFT may not use (36 atoms): 10 s on 4 vCPUs (Intel Xeon).", "The learned potential PET-OMat, screening and relaxations of candidate slabs, 5 runs: from 8 s (at most 96 atoms) to 6.9 min (at most 170 atoms, 8 faces) on 16 vCPUs, summing to 12 min.", "r²SCAN relaxation in a fixed cell, 5 runs (spin-polarised, cell with vacuum): from 3.1 min (108 atoms, 16 k-points, 9 steps) to 13 min (144 atoms, 16 k-points, 11 steps) on 16 vCPUs, summing to 32 min.", "r²SCAN single point, 6 runs (spin-polarised): from 1.7 min (36 atoms, 504 k-points) to 14 min (144 atoms, 25 k-points, cell with vacuum) on 16 vCPUs, summing to 27 min.", "r²SCAN single point with band energies, 2 runs (bands at 14 k-points, spin-polarised, cell with vacuum): 3.6 min (108 atoms, 36 k-points) and 14 min (144 atoms, 25 k-points) on 16 vCPUs.", "Together these used 24 vCPU-hours.", "These runs were for 3 cuts of its faces together."]}}